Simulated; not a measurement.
{"formula": "Ti11O14", "space_group": "P-1", "property": "refractive index and optical absorption", "method": {"name": "r²SCAN+U by independent particles, moved to HSE06's gap, without excitons, local fields, phonons or spin–orbit coupling", "program": "dft", "known_error": "We have no test on magnets, and in our tests on 54 other crystals with direct gaps over 1.2 eV, it missed the refractive index measured below the gap by 3% on average."}, "notes": ["In a magnet one shift for all transitions is crude, and those within an ion's own shell, which colour many such crystals, are missing.", "HSE06 can hold up moments and open a false gap in a compound that is really a metal, as many with one d electron or a mixed valence are.", "The onsets share the error of HSE06's gap. In our tests on seven magnetic oxides of Ti or V, HSE06's gap was 0.9 to 2.2 eV wider than the measured one.", "The remaining notes are on the crystal's structure and ground state.", "r²SCAN+U can choose the wrong magnetic order, or give one to a crystal that really has none.", "A U can give moments to a compound with one d electron that really has none, as it does the metal SrVO₃, and VO₂, whose ions really pair.", "With a U, an order of the d orbitals can distort a crystal far more than it really does."], "caution": "The crystal's structure or ground state is in some doubt; see the notes after the results.", "structure": {"cell": {"a": 5.144, "b": 5.173, "c": 10.763, "alpha": 85.24, "beta": 77, "gamma": 70.31}, "sites": [["Ti", "1a", 0, 0, 0], ["Ti", "2i", 0.0715, 0.4933, 0.8516], ["Ti", "2i", 0.2014, 0.5098, 0.5824], ["Ti", "2i", 0.2657, 0.0027, 0.4309], ["Ti", "2i", 0.3749, 0.4924, 0.2697], ["Ti", "2i", 0.4378, 0.0041, 0.1363], ["O", "2i", 0.0465, 0.7339, 0.4247], ["O", "2i", 0.1168, 0.2398, 0.2858], ["O", "2i", 0.1786, 0.7467, 0.1399], ["O", "2i", 0.2352, 0.2533, 0.0024], ["O", "2i", 0.3005, 0.753, 0.8628], ["O", "2i", 0.4055, 0.2369, 0.7183], ["O", "2i", 0.4847, 0.74, 0.5607]], "relaxed_in": "r²SCAN+U (U = 1.4 eV on Ti)", "starting_structure": "a calculated one from the Materials Project"}, "values": {"refractive_index_at_long_wavelengths": 3.75, "electronic_permittivity": 14.0, "refractive_index_at_589_nm": 2.58, "refractive_index_at_589_nm_by_polarisation": {"at 31° from a": 2.56, "at 17° from c": 2.41, "at 8° from b": 3.14}, "birefringence_at_long_wavelengths": 0.855, "birefringence_at_589_nm": 0.733, "abbe_number": null, "onset_of_direct_absorption_at_1_per_μm_eV": 1.01, "onset_above_band_gap_eV": 0.16, "onset_of_direct_absorption_at_10_per_μm_eV": 1.05, "direct_absorption_at_589_nm_per_μm": 60, "efficiency_of_an_ideal_solar_cell_0.5_μm_thick_by_direct_absorption_percent": 24.9}, "ground_state": {"method": "r²SCAN+U", "program": "dft", "energy_above_hull_meV_per_atom": 43, "magnetic_order": "antiferromagnetic"}, "notes_on_the_results": {"notes": ["Every transition is moved up by 0.39 eV, which makes the least direct gap 1.01 eV, as in HSE06. The band gap in HSE06 is 0.85 eV, and without phonons nothing is absorbed between the two.", "The transition across r²SCAN+U's least direct gap is weak: its Kane energy 2|p|²/m is 0.46 eV, as a mean over polarisations. The first transition at that point whose mean Kane energy is 1 eV or more lies 0.66 eV higher. But absorption is strong just above that gap, so the transition across the least direct gap doesn't describe the edge.", "Some polarisation reaches 1 per μm at 1.01 eV, and at 1.36 eV all of them do, a spread of 0.35 eV. The first polarisation lies at 55° from b and the last at 35° from b, 88° apart.", "Up to 8 eV, the mean ε₂, smoothed by 0.1 eV, has peaks of 22 at 1.7 eV and 2.1 at 5.9 eV.", "Light of 589 nm lies above the direct gap, so the index there is the real part of a complex one, which we haven't tested and which can change fast with the wavelength. The mean index doesn't rise from 656 nm to 486, where it is 3.42 and 2.27, so it has no Abbe number.", "Sunlight (AM1.5G) offers 52.2 mA/cm² above the band gap of 0.85 eV, of which a film 500 nm thick on a mirror, with no reflection at its front, absorbs 47.6 by direct transitions. With only the radiative loss of a perfect absorber with that gap, a film's efficiency would be 24.9%.", "The remaining notes are on the crystal's structure and ground state.", "The crystal's relaxation began in space group C2/m with 25 atoms in the primitive cell, and didn't keep that symmetry.", "The lowest calculated mixture of competing phases rests on the fitted energy of Ti, with which that metal's compounds are usually off by 0.1 eV for each of its atoms, and seldom by over 0.3. Alloys and other metal-rich compounds of Ti are left out in r²SCAN+U, and one of them might lower the mixture.", "Against the structure on which the magnetic orders were first compared, the lowest one's relaxation shifts atoms by up to 0.13 Å."]}, "run_times": {"this_property": ["HSE06 single point with band energies, 2 runs (50 atoms, 16 k-points, bands at 6 k-points, spin-polarised): 5.8 to 7.5 min each on 32 vCPUs (Intel Xeon).", "PBEsol+U single point, 2 runs (50 atoms, 9 k-points, spin-polarised): 12 to 13 s each on 16 vCPUs (AMD EPYC).", "PBEsol+U search for the lowest filling of the orbitals (50 atoms, 9 k-points, spin-polarised, light settings): 4.9 min on 16 vCPUs (Intel Xeon).", "r²SCAN+U single point with independent-particle optics (50 atoms, 84 k-points, 42-point k-mesh for the optics, 451 bands, k·p interpolation between the k-points, spin-polarised): 11 min on 16 vCPUs (Intel Xeon).", "r²SCAN+U single point with independent-particle optics (50 atoms, 84 k-points, 1 k-point for the optics, 171 empty bands, spin-polarised): 13 min on 16 vCPUs (AMD EPYC).", "Together these used 15 vCPU-hours."]}}